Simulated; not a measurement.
{"material": "amorphous Al₀.₇Y₀.₃O₀.₉₁N₀.₃₉ on 4H-SiC", "family": "amorphous insulators on GaN and silicon carbide", "design": {"channel": "4H-SiC", "host": "Al", "guest": "Y", "share": 0.3, "nitrogen": 0.3}, "what": "one cell of amorphous Al₀.₇Y₀.₃O₀.₉₁N₀.₃₉", "formula": "Al37Y16N21O48", "method": "Quenched from the melt with the learned potential PET-MAD, which also gave the vibrations, and relaxed with its cell in r²SCAN (our DFT code). The gap with vibrations is from one snapshot, so its difference from the gap at rest is noisy. A gap is at Γ. It passes over one filled level for every 20 anions, and up to as many empty ones that are spread over fewer than ten atoms. The optical permittivity is from r²SCAN in VASP.", "check_against_measurements": {"summary": "Barriers for holes were compared with 18 photoemission values from three groups, mostly of simple oxides on GaN. A change of insulator within one group's values was 0.63 eV off, against 1.03 eV for predicting no change, but among the metal oxides alone it was hardly better than predicting no change. Barriers for electrons failed the same check (1.6 eV off, no better than no change), and oxynitrides, the interface's own dipole and the other properties are unchecked.", "properties": {"barrier for holes": {"bar": "missed, with an error in a change of 0.63 eV, where 0.5 was allowed and predicting no change gives 1.03", "least_change_taken_as_resolved": "0.65 eV"}}, "failed": {"barrier for electrons": "an error in a change of 1.63 eV, against a bar of 0.50 and 1.60 for predicting no change"}}, "known_limit": "Against 12 measured cases on GaN and SiC, ten of this method's conduction edges were within about 0.8 eV, as often high as low. MgO's was about 3 eV too low, and that of an oxide of Al and Ti 1.5 eV too high. So a change in the barrier for electrons between insulators was no better than predicting none.", "caveats": ["By our own rule, a cell is partly crystallised if its cations' strongest Bragg peak is over half a perfect crystal's. Glassy ones have 0.15 to 0.4 of it, and some lie between.", "The hybrid's gaps of these glasses can miss those of real films by about 2 eV either way. Silica's is 9.9 eV against a measured 8.9 (Afanas'ev and Stesmans, 2000), and MgO's barriers on GaN are 2.3 eV for holes and 0.1 for electrons, against a measured 1.2 and 2.8 (Supardan and colleagues, 2019)."], "quench_ps": 14.1, "partly_crystallised": false, "gap_ev": {"r2scan": 3.341, "hse06": 4.216, "dielectric_dependent_pbe0": 5.194, "dielectric_dependent_pbe0_with_vibrations": 4.974}, "cations": {"Al": {"anions_around": 4.054, "median_bond_angstrom": 1.82}, "Y": {"anions_around": 6.875, "median_bond_angstrom": 2.374}}, "largest_force_left_ev_angstrom": 0.053, "structure_from_learned_potential": {"lattice_angstrom": [[11.572, 0.0, 0.0], [0.0, 11.572, 0.0], [0.0, 0.0, 11.572]], "sites_fractional": [["Al", 0.2833, 0.5328, 0.1756], ["Al", 0.8285, 0.8126, 0.719], ["O", 0.9441, 0.1333, 0.7751], ["Al", 0.6869, 0.5665, 0.4599], ["N", 0.9739, 0.9894, 0.076], ["N", 0.1595, 0.1523, 0.6089], ["N", 0.7369, 0.2749, 0.4531], ["Al", 0.2767, 0.6924, 0.4196], ["Y", 0.3661, 0.0462, 0.5682], ["N", 0.979, 0.3778, 0.6638], ["Al", 0.4142, 0.3586, 0.0511], ["N", 0.0838, 0.7434, 0.9483], ["Al", 0.7056, 0.3346, 0.5992], ["N", 0.1332, 0.1495, 0.2636], ["N", 0.6281, 0.7174, 0.4933], ["N", 0.5141, 0.083, 0.4572], ["Al", 0.1129, 0.6941, 0.8029], ["Y", 0.5056, 0.9135, 0.828], ["N", 0.1285, 0.7174, 0.4485], ["Al", 0.8702, 0.547, 0.6824], ["O", 0.71, 0.4621, 0.1466], ["O", 0.5552, 0.3206, 0.6314], ["O", 0.2341, 0.0056, 0.4395], ["O", 0.3554, 0.7968, 0.3374], ["Y", 0.7569, 0.122, 0.343], ["Y", 0.723, 0.7801, 0.3228], ["O", 0.3745, 0.4362, 0.9101], ["O", 0.8038, 0.5692, 0.343], ["Al", 0.8446, 0.4931, 0.2099], ["O", 0.5483, 0.0582, 0.6969], ["O", 0.8919, 0.1605, 0.2215], ["Al", 0.4789, 0.7792, 0.2383], ["Al", 0.0988, 0.4732, 0.7375], ["Y", 0.5874, 0.1146, 0.0432], ["O", 0.1521, 0.8019, 0.697], ["Al", 0.4956, 0.7085, 0.5884], ["O", 0.3651, 0.0359, 0.2415], ["N", 0.9331, 0.8368, 0.5976], ["Al", 0.2442, 0.1539, 0.742], ["Al", 0.2406, 0.51, 0.9212], ["O", 0.9324, 0.5252, 0.0752], ["O", 0.5474, 0.2946, 0.0637], ["O", 0.3396, 0.8043, 0.8669], ["Al", 0.2962, 0.848, 0.7278], ["O", 0.9041, 0.7677, 0.0761], ["Al", 0.5808, 0.5146, 0.2182], ["O", 0.5912, 0.6735, 0.2151], ["Al", 0.2898, 0.1772, 0.2184], ["O", 0.2232, 0.5844, 0.7898], ["O", 0.1985, 0.1769, 0.8807], ["N", 0.1145, 0.4196, 0.9062], ["N", 0.1564, 0.881, 0.227], ["Y", 0.3917, 0.4332, 0.6862], ["Al", 0.9107, 0.9103, 0.4574], ["O", 0.5573, 0.8918, 0.3009], ["Al", 0.301, 0.106, 0.9781], ["O", 0.4326, 0.0477, 0.9456], ["O", 0.3761, 0.2243, 0.7155], ["O", 0.7807, 0.6601, 0.7511], ["Al", 0.6349, 0.6235, 0.7929], ["Al", 0.2735, 0.9291, 0.3144], ["Al", 0.9067, 0.1377, 0.0669], ["O", 0.7643, 0.2466, 0.7064], ["Al", 0.1597, 0.2811, 0.9887], ["N", 0.016, 0.613, 0.6984], ["Al", 0.0151, 0.6581, 0.0719], ["Al", 0.1173, 0.1139, 0.4354], ["O", 0.3572, 0.2613, 0.3234], ["O", 0.5998, 0.13, 0.2379], ["Y", 0.6114, 0.9289, 0.5466], ["O", 0.7461, 0.9004, 0.1635], ["N", 0.9255, 0.8302, 0.3202], ["O", 0.9909, 0.0397, 0.4816], ["O", 0.1902, 0.4157, 0.1987], ["N", 0.7663, 0.4862, 0.5794], ["O", 0.2663, 0.6046, 0.0371], ["N", 0.4284, 0.8503, 0.6336], ["O", 0.2665, 0.9999, 0.7403], ["O", 0.7636, 0.9538, 0.435], ["O", 0.5182, 0.5991, 0.6969], ["Y", 0.2486, 0.8139, 0.0438], ["Al", 0.1109, 0.0155, 0.1588], ["N", 0.5726, 0.4838, 0.3758], ["Y", 0.2251, 0.3808, 0.3738], ["Al", 0.0539, 0.7318, 0.5854], ["Y", 0.8919, 0.3883, 0.4524], ["O", 0.7779, 0.1639, 0.9944], ["O", 0.5925, 0.7407, 0.887], ["Y", 0.6899, 0.3605, 0.9626], ["Y", 0.5253, 0.2814, 0.4208], ["O", 0.6162, 0.5175, 0.898], ["O", 0.8695, 0.3781, 0.88], ["O", 0.3089, 0.5649, 0.3299], ["O", 0.7026, 0.8978, 0.7046], ["O", 0.4236, 0.7786, 0.0997], ["O", 0.0962, 0.6568, 0.1976], ["O", 0.0722, 0.2878, 0.4472], ["O", 0.6029, 0.2163, 0.862], ["Y", 0.4667, 0.6225, 0.9899], ["Al", 0.1009, 0.2969, 0.5996], ["Al", 0.9762, 0.404, 0.9856], ["O", 0.3807, 0.4039, 0.4955], ["N", 0.8785, 0.8897, 0.8502], ["Y", 0.0372, 0.0012, 0.6786], ["N", 0.4395, 0.4927, 0.1396], ["Al", 0.8966, 0.8907, 0.1782], ["O", 0.212, 0.005, 0.0425], ["Al", 0.9009, 0.2807, 0.7606], ["Al", 0.5057, 0.0347, 0.3093], ["Al", 0.4324, 0.5259, 0.4224], ["Al", 0.0148, 0.26, 0.2176], ["N", 0.3003, 0.2402, 0.0691], ["N", 0.0148, 0.2626, 0.0563], ["O", 0.3802, 0.6348, 0.5181], ["O", 0.9385, 0.3862, 0.2684], ["O", 0.6497, 0.9713, 0.9351], ["Al", 0.072, 0.7655, 0.3048], ["Y", 0.7333, 0.8209, 0.9881], ["O", 0.2043, 0.4021, 0.647], ["Al", 0.9803, 0.8668, 0.9636], ["Al", 0.5283, 0.2025, 0.7341], ["Y", 0.7558, 0.0693, 0.81]]}, "structure_after_r2scan": {"lattice_angstrom": [[11.789, 0.131, 0.094], [0.131, 11.402, 0.006], [0.094, 0.006, 11.491]], "sites_fractional": [["Al", 0.2915, 0.5311, 0.1769], ["Al", 0.8305, 0.8107, 0.7204], ["O", 0.9418, 0.1324, 0.775], ["Al", 0.6855, 0.5665, 0.457], ["N", 0.9789, 0.989, 0.0754], ["N", 0.1581, 0.1515, 0.6114], ["N", 0.7341, 0.2677, 0.4548], ["Al", 0.2811, 0.6965, 0.421], ["Y", 0.3655, 0.0412, 0.5692], ["N", 0.9769, 0.3825, 0.6664], ["Al", 0.4151, 0.3589, 0.0463], ["N", 0.0826, 0.7424, 0.9495], ["Al", 0.7017, 0.3342, 0.601], ["N", 0.1323, 0.1488, 0.2627], ["N", 0.6254, 0.7195, 0.4903], ["N", 0.5098, 0.0797, 0.4581], ["Al", 0.1113, 0.6949, 0.8023], ["Y", 0.5057, 0.9119, 0.8296], ["N", 0.1332, 0.7175, 0.449], ["Al", 0.8754, 0.5403, 0.6796], ["O", 0.7118, 0.4585, 0.1421], ["O", 0.5544, 0.3194, 0.6347], ["O", 0.2347, 0.0064, 0.4405], ["O", 0.3609, 0.8006, 0.3389], ["Y", 0.7514, 0.1175, 0.3347], ["Y", 0.7241, 0.782, 0.3209], ["O", 0.3721, 0.4356, 0.9061], ["O", 0.7986, 0.574, 0.3379], ["Al", 0.8411, 0.4927, 0.2074], ["O", 0.5417, 0.0548, 0.6956], ["O", 0.8925, 0.1591, 0.2223], ["Al", 0.4812, 0.78, 0.2342], ["Al", 0.0999, 0.4747, 0.7379], ["Y", 0.5847, 0.1112, 0.045], ["O", 0.1546, 0.8042, 0.6981], ["Al", 0.4956, 0.7084, 0.5875], ["O", 0.3645, 0.0386, 0.2397], ["N", 0.9352, 0.8379, 0.5994], ["Al", 0.2437, 0.1541, 0.7422], ["Al", 0.2386, 0.5105, 0.9212], ["O", 0.9314, 0.5271, 0.0768], ["O", 0.5465, 0.294, 0.0587], ["O", 0.3441, 0.794, 0.8688], ["Al", 0.2983, 0.8441, 0.7316], ["O", 0.902, 0.7682, 0.0791], ["Al", 0.5827, 0.5151, 0.2117], ["O", 0.5963, 0.6762, 0.2081], ["Al", 0.2861, 0.1826, 0.2201], ["O", 0.2221, 0.5824, 0.7868], ["O", 0.1999, 0.1785, 0.8821], ["N", 0.1133, 0.4222, 0.9066], ["N", 0.1608, 0.8812, 0.2288], ["Y", 0.3874, 0.4349, 0.6852], ["Al", 0.9109, 0.9132, 0.4591], ["O", 0.5585, 0.895, 0.29], ["Al", 0.3019, 0.1056, 0.979], ["O", 0.4335, 0.0467, 0.9499], ["O", 0.3732, 0.2262, 0.7165], ["O", 0.783, 0.6556, 0.7495], ["Al", 0.6384, 0.6205, 0.789], ["Al", 0.2754, 0.9317, 0.3128], ["Al", 0.9082, 0.138, 0.0655], ["O", 0.7643, 0.2552, 0.7138], ["Al", 0.1593, 0.2826, 0.9903], ["N", 0.0167, 0.6143, 0.699], ["Al", 0.014, 0.6579, 0.0743], ["Al", 0.1178, 0.1151, 0.4358], ["O", 0.3517, 0.2608, 0.3291], ["O", 0.5915, 0.1395, 0.242], ["Y", 0.6124, 0.9291, 0.5487], ["O", 0.7507, 0.9137, 0.1657], ["N", 0.9285, 0.8336, 0.3208], ["O", 0.9933, 0.0409, 0.4822], ["O", 0.1971, 0.4188, 0.2075], ["N", 0.7667, 0.485, 0.5767], ["O", 0.2658, 0.6023, 0.0386], ["N", 0.4277, 0.8497, 0.6348], ["O", 0.2703, 0.9985, 0.7463], ["O", 0.7643, 0.954, 0.438], ["O", 0.5199, 0.5991, 0.6974], ["Y", 0.2438, 0.8095, 0.0487], ["Al", 0.1119, 0.0156, 0.1581], ["N", 0.5745, 0.4838, 0.372], ["Y", 0.2265, 0.3884, 0.3846], ["Al", 0.0562, 0.7323, 0.5859], ["Y", 0.8866, 0.3796, 0.4518], ["O", 0.7791, 0.1619, 0.9959], ["O", 0.5958, 0.7392, 0.8859], ["Y", 0.6901, 0.3548, 0.9577], ["Y", 0.5248, 0.2778, 0.4188], ["O", 0.6147, 0.5128, 0.8933], ["O", 0.8706, 0.3797, 0.8838], ["O", 0.3156, 0.5688, 0.3292], ["O", 0.7068, 0.8992, 0.7041], ["O", 0.4193, 0.7762, 0.0993], ["O", 0.0949, 0.6591, 0.197], ["O", 0.0714, 0.288, 0.4472], ["O", 0.6022, 0.2064, 0.8608], ["Y", 0.4621, 0.6251, 0.978], ["Al", 0.0969, 0.2972, 0.5999], ["Al", 0.9754, 0.4053, 0.9858], ["O", 0.3852, 0.4055, 0.496], ["N", 0.8736, 0.8855, 0.8551], ["Y", 0.039, 0.0007, 0.6773], ["N", 0.4433, 0.4944, 0.1349], ["Al", 0.8976, 0.8948, 0.1789], ["O", 0.2128, 0.0049, 0.0412], ["Al", 0.8998, 0.2822, 0.7633], ["Al", 0.5011, 0.0368, 0.3081], ["Al", 0.4358, 0.5271, 0.4204], ["Al", 0.0132, 0.2575, 0.2194], ["N", 0.3, 0.2438, 0.0686], ["N", 0.0155, 0.2625, 0.0569], ["O", 0.3822, 0.6356, 0.5198], ["O", 0.9348, 0.3857, 0.2683], ["O", 0.6481, 0.9675, 0.9358], ["Al", 0.0746, 0.7677, 0.3058], ["Y", 0.7329, 0.8168, 0.9917], ["O", 0.1999, 0.4024, 0.6396], ["Al", 0.9773, 0.8657, 0.9645], ["Al", 0.5228, 0.2003, 0.736], ["Y", 0.7554, 0.0681, 0.8115]]}, "run_times": ["r²SCAN and HSE06 on the channel's crystal in our DFT code (8 atoms): 8 s on 16 vCPUs (Intel Xeon).", "melt, quench and vibrations of the glass with PET-MAD, 6 runs (122 atoms): 3,334 to 5,099 s each on 4 vCPUs (AMD EPYC).", "r²SCAN relaxation of the glass in our DFT code, 6 runs (122 atoms): 118 to 398 s each on 16 vCPUs (AMD EPYC, Intel Xeon).", "levels of the glass in our DFT code, once with HSE06 and twice with dielectric-dependent PBE0, 6 runs (122 atoms): 185 to 794 s each on 16 vCPUs (AMD EPYC, Intel Xeon).", "melt and quench of the insulator on the channel with PET-MAD, 10 runs (294 atoms): 912 to 1,778 s each on 16 vCPUs (AMD EPYC, Intel Xeon).", "r²SCAN relaxation of the stack in our DFT code, 10 runs (390 atoms): 151 to 631 s each on 16 vCPUs (AMD EPYC, Intel Xeon)."]}